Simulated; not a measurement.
{"formula": "Sr3ScTi2O9", "space_group": "P-3m1", "property": "optical response and colour of a metal", "method": {"name": "r²SCAN", "program": "dft", "known_error": "In our tests on 21 metals, its reflectance near 633 nm missed the measured one by 4 percentage points in the median, but by 19 to 28 in copper, TiN and AuAl₂, and in an earlier test by 38 in VN."}, "notes": ["The spectrum is that of independent particles, without local fields or spin–orbit coupling. The free electrons' damping isn't calculated, but taken as 0.1 eV. The transitions between bands are smeared by 0.1 eV, and their lifetimes, which would smooth peaks and dips, are left out.", "A reflectance is a flat surface's at normal incidence, and the colour is that of its mirror reflection in daylight. They and ε are means over polarisations. The film is free-standing and has that mean ε, and the sunlight is AM1.5G. The sphere is far smaller than the wavelength, and a value for a range is a mean over photon energy.", "These are the figures of the magnetic order that is given, and can change much with that order. The plasma energy and colour can be far off if the moments are false.", "The lowest plasmon is taken as the first energy at which ε₁ rises through zero with an ε₂ under 2, or under 5 if that zero is sharp. The strongest peak of energy loss can lie far higher.", "The remaining notes are on the crystal's structure and ground state.", "r²SCAN can give a metal moments that are too large, or that the real one lacks, and can choose the wrong order."], "caution": "The crystal's structure or ground state is in some doubt; see the notes after the results.", "structure": {"cell": {"a": 5.615, "c": 6.89}, "sites": [["Sr", "1a", 0, 0, 0], ["Sr", "2d", "1/3", "2/3", 0.3293], ["Sc", "1b", 0, 0, 0.5], ["Ti", "2d", "1/3", "2/3", 0.8314], ["O", "3e", 0.5, 0, 0], ["O", "6i", 0.1716, 0.8284, 0.6752]], "relaxed_in": "r²SCAN", "starting_structure": "a calculated one from the Alexandria database"}, "values": {"unscreened_plasma_energy_of_free_electrons_eV": 1.71, "least_unscreened_plasma_energy_over_polarisations_eV": 1.61, "polarisation_of_plasmon_and_onset": "none, as they are those of the mean ε", "lowest_plasmon_eV": 1.0, "interband_onset_eV": null, "width_of_clear_window_above_plasmon_eV": 2.54, "reflectance_percent": {"450 nm": 15, "550 nm": 12, "633 nm": 11, "650 nm": 10}, "permittivity_at_633_nm": {"ε1": 3.9, "ε2": 0.05}, "interband_ε2": {"0.5 eV": 3.9, "0.75 eV": 1.1, "1 eV": 0.41, "1.25 eV": 0.11, "1.5 eV": 0.02, "2 eV": 0.01, "3 eV": 0.08, "5 eV": 5.3}, "colour_CIELAB": {"L*": 41, "a*": -1, "b*": -6, "C*": 6}, "sunlight_absorbed_by_an_opaque_piece_percent": 83, "daylight_through_a_10_nm_film_percent": 96, "width_of_hyperbolic_range_eV": 0.0, "absorption_of_a_small_sphere_in_water_um2_per_um3": {"400 to 700 nm": 0.24, "700 to 1350 nm": 1.9}, "mean_interband_ε2_from_800_to_2500_nm": 0.76}, "ground_state": {"method": "r²SCAN", "program": "dft", "energy_above_hull_meV_per_atom": 38, "magnetic_order": "ferromagnetic", "kind_of_order_is_decided_in_this_method": false}, "notes_on_the_results": {"notes": ["The free electrons' plasma energy is 1.71 eV (1.8 across c and 1.6 along c). With the transitions between bands, the lowest plasmon lies at 1.00 eV, where the mean ε₁ rises through zero and ε₂, with the free electrons' part, is 0.70. By axis, the lowest plasmons are: 0.99 eV across c and 1.01 eV along c.", "Up to 8 eV, the mean ε₂ of the transitions between bands has local peaks of 5.4 at 4.9 eV and 4.8 at 6.8 eV. It is already over 1 at 0.3 eV, the lowest energy that is looked at, so no onset is given. But it falls under 1 higher up. Counting only energies below 5 eV, it stays there longest from 0.78 eV, and that stretch ends at 3.54 eV. It stays under 1 from the plasmon up to 3.54 eV, which is a clear window of 2.54 eV.", "Between 0.5 and 5 eV, a small sphere of it in water absorbs with its most prominent peak at 0.76 eV, where its cross-section for each volume is 47 μm² per μm³ and ε is −3.2 + 1.6i. The sphere's plasmon needs ε₁ near −3.5 and a small ε₂.", "The remaining notes are on the crystal's structure and ground state.", "The magnetic order is undecided, since the lowest states are too close to rank with confidence.", "The ground state's Fermi level lies about 0.3 eV below a gap of about 2.8 eV, with 1 hole between them for every 15 atoms. The crystal's carriers and moments are those of holes in its anions' p bands. A functional without exact exchange spreads such holes too far, and so can a hybrid on the same symmetric structure. A real crystal would probably trap them, on single anions or in bonds between two, and not be a magnetic metal."]}, "run_times": {"this_property": ["r²SCAN single point with independent-particle optics (15 atoms, 525 k-points, 150 bands, k·p interpolation between the k-points, spin-polarised): 66 s on 16 vCPUs (AMD EPYC)."]}}